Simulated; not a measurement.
{"material": "amorphous SiO₂/largely crystalline HfO₂ with an oxide layer of 50% Li and 50% Sn, at 3.6×10¹⁴ cations/cm²", "family": "thinner and thicker dipole layers between amorphous silica and largely crystalline hafnia", "design": {"dopant": "Sn", "codopant": "Li", "share": 50, "cations": 4}, "added_cations_1e14_per_cm2": {"Li": 1.81, "Sn": 1.81}, "method": "Learned potentials made this structure. NEP89 quenched the two films, and PET-MAD relaxed them, and then, with every mass set to 25 u, melted the middle of the stack at 5000 K, held it at 3200 K for 4.5 ps, cooled it to 1400 K in 9 ps and then to 100 K, and relaxed it. r²SCAN at 500 eV (PAW, Γ point, dipole correction) then relaxed it for up to 12 steps, towards 0.12 eV/Å. Atoms tagged 0 stayed where the potentials put them, and those tagged 2 moved as one body. The undoped stacks' and crystalline oxides' values were calculated beforehand in the DFT code, with the same PAW files. A threshold shift is the vacuum step of a blank, which is the same stack with a layer of HfO₂, less this stack's. The blank's layer has as many cations as this one. What HSE06 adds to the blank is taken from a blank with eight. No cell was tested for whether bonds still join the silica to the hafnia.", "check_against_measurements": "At this dose the method failed its check. With La, Al and Y, mean shifts from the blank were 0.165 V off, where predicting no shift gives 0.166, though the three came out in the measured order. From the stack with no layer, which wasn't the check's zero, they were 0.05 V off. The measured values were interpolated or scaled from other doses, and the other elements and quantities are unchecked at this one. No measured shift was compared for Li. No measured shift was compared for Sn.", "limits": "There is no silicon channel, gate metal or fixed charge, and the layer was put at the interface by hand. The potentials have no explicit long-range electrostatics. PET-MAD's energies favour large dipoles more than r²SCAN's do, so it probably exaggerates differences between layers. The slab's free faces can set its gap. The melt's height is fixed by an assumed volume for each oxide, which the added thickness mostly repeats.", "note": "This is one small glass. Its step scatters from glass to glass by 0.6 to 1.2 V, depending on the layer, so only the mean of many is a prediction. A state's shares are as the DFT code divides it among the atoms, and another division would give other shares.", "zero_of_the_shifts": "The blank only adds HfO₂ to HfO₂, which should shift nothing, yet its vacuum step lies 0.21 ± 0.05 V from that of the stack with no layer, for an unknown cause. So the zero of these shifts is unsure by about that much, and those from the blank were mostly more negative than the measured ones.", "threshold_shift_of_all_cells_V": {"mean": -0.306, "standard_error": 0.077, "cells": 124, "mean_from_the_stack_with_no_layer": -0.094}, "r2SCAN": {"vacuum_step_hafnia_less_silica_eV": 1.274, "slab_gap_eV": 2.421, "highest_filled_state_shares": {"Si": 0.0, "O": 0.96, "Hf": 0.04, "Li": 0.0, "Sn": 0.0}, "lowest_empty_state_shares": {"Si": 0.03, "O": 0.53, "Hf": 0.07, "Li": 0.0, "Sn": 0.37}, "threshold_shift_V": -1.94, "largest_force_left_eV_per_angstrom": 0.087, "dopants": {"Li": {"effective_coordination_number": 3.64, "oxygen_bond_angstrom": 2.032, "share_of_its_oxygens_on_Si": 1.0, "share_of_its_oxygens_on_Hf": 0.25}, "Sn": {"effective_coordination_number": 4.94, "oxygen_bond_angstrom": 2.028, "share_of_its_oxygens_on_Si": 0.3, "share_of_its_oxygens_on_Hf": 0.7}}, "Si_O_Si_bridges": 42, "oxygens_on_one_Si": 12, "O_O_bonds": 0}, "structure_from_the_learned_potentials": {"cell_angstrom": [10.5, 10.5, 28.0], "elements": "Si O Si O O O O O O Si O O Si O O O Si O O O Si O O O Si O O O O O Si O Si Si Si Si Si Si O O O O O Si Si O O O Si O O Si O Si Si O O Si O Si O O O O Si O O O O O Si O O O O Hf O O O O Hf O O Hf O Hf Hf O O O O O Hf O Hf O Hf O Hf Hf Hf O Hf O Hf O Hf O Hf O O Hf O O Hf O Hf O O O O O O Hf Hf Hf Hf O O O O Hf O O O O O O O O O Hf O O O O O Li Sn Li O O Sn", "tags": "110101100111101110000000111110101111000111001001001010011001101110010001122221121222121211112112111212122211222112112211121112211222222211112212111111111", "positions_angstrom": [[9.401, 5.931, 15.312], [10.065, 1.667, 11.666], [9.562, 9.841, 6.775], [4.334, 8.284, 15.14], [8.583, 8.67, 6.167], [7.98, 1.216, 16.108], [0.256, 9.432, 14.606], [3.155, 3.699, 8.33], [9.185, 4.072, 6.07], [2.901, 3.292, 13.438], [1.479, 7.736, 10.122], [0.029, 8.651, 12.2], [7.497, 8.239, 10.012], [2.905, 9.26, 8.063], [3.39, 9.467, 10.669], [5.365, 3.233, 9.926], [2.204, 9.155, 9.58], [1.441, 1.63, 7.766], [7.373, 2.01, 6.25], [2.531, 6.176, 7.78], [7.741, 3.559, 6.701], [5.068, 5.57, 8.06], [2.299, 7.861, 5.84], [6.284, 1.317, 8.521], [0.377, 8.09, 13.685], [1.253, 2.965, 10.064], [9.122, 8.217, 10.148], [2.339, 1.126, 11.451], [7.772, 0.582, 12.515], [8.574, 0.166, 7.792], [6.463, 10.244, 12.085], [7.752, 3.458, 8.357], [3.478, 0.102, 11.961], [6.81, 2.665, 9.444], [4.737, 4.284, 11.015], [8.518, 1.988, 12.133], [7.122, 0.737, 7.265], [2.515, 6.272, 6.162], [0.587, 4.054, 7.786], [0.786, 9.952, 9.899], [8.426, 2.865, 13.469], [3.751, 5.366, 10.219], [2.121, 0.061, 5.862], [1.067, 1.28, 6.197], [6.026, 6.471, 12.135], [4.037, 5.784, 5.686], [10.129, 0.573, 5.862], [3.184, 9.976, 13.394], [3.575, 5.255, 8.614], [0.416, 9.106, 7.287], [3.803, 3.728, 12.179], [7.108, 8.424, 6.866], [7.115, 6.751, 13.26], [5.492, 5.781, 6.5], [1.964, 9.177, 6.737], [6.84, 9.655, 10.552], [4.522, 6.875, 12.646], [1.657, 3.068, 8.502], [7.347, 8.009, 8.426], [1.092, 2.181, 11.48], [6.594, 7.156, 10.748], [6.373, 9.893, 6.707], [2.583, 4.379, 14.638], [1.398, 3.073, 12.803], [0.1, 8.611, 10.618], [0.985, 2.749, 5.488], [1.237, 5.369, 5.614], [7.724, 2.422, 10.745], [6.233, 7.219, 6.234], [6.572, 4.59, 6.173], [0.334, 4.105, 6.185], [6.121, 9.268, 13.259], [2.512, 1.81, 16.51], [2.414, 8.201, 20.692], [0.651, 3.268, 22.507], [4.163, 7.088, 20.978], [5.908, 5.681, 20.493], [4.184, 4.674, 17.631], [2.558, 9.734, 16.718], [7.667, 0.461, 22.444], [7.997, 8.242, 17.51], [4.159, 3.272, 22.505], [0.657, 0.459, 22.45], [4.156, 1.837, 20.98], [9.82, 6.942, 14.125], [0.663, 7.085, 20.985], [9.702, 5.467, 18.41], [7.654, 3.271, 22.503], [7.512, 1.623, 18.848], [7.888, 5.341, 15.446], [5.062, 0.088, 16.395], [3.577, 1.974, 14.024], [9.405, 4.42, 22.08], [0.712, 1.555, 18.785], [5.772, 0.628, 18.298], [2.401, 0.424, 20.495], [9.319, 1.499, 18.045], [1.158, 4.414, 17.657], [8.359, 3.212, 15.51], [2.405, 4.42, 22.08], [2.569, 0.66, 18.316], [5.906, 2.952, 20.685], [4.206, 8.454, 17.284], [4.155, 5.712, 22.446], [0.653, 1.834, 20.978], [4.169, 8.52, 22.507], [6.291, 7.829, 14.679], [10.209, 4.505, 15.206], [5.908, 4.422, 22.074], [7.662, 8.52, 22.505], [5.913, 8.204, 20.683], [3.342, 6.566, 14.668], [9.077, 3.592, 17.626], [9.406, 5.68, 20.499], [2.643, 5.743, 18.333], [6.032, 4.911, 11.694], [9.416, 9.673, 22.076], [9.416, 8.202, 20.691], [5.137, 5.728, 14.98], [9.629, 6.698, 16.733], [6.694, 9.386, 18.297], [0.667, 8.517, 22.512], [10.298, 1.882, 15.967], [5.835, 5.105, 16.689], [1.254, 3.333, 16.06], [7.658, 1.836, 20.974], [5.916, 9.67, 22.075], [8.04, 6.678, 18.758], [4.128, 1.812, 18.824], [5.91, 0.428, 20.493], [7.654, 5.713, 22.452], [7.662, 7.087, 20.979], [4.159, 0.461, 22.448], [2.404, 2.948, 20.695], [9.411, 0.427, 20.488], [2.399, 5.676, 20.497], [6.525, 3.347, 16.268], [7.936, 8.779, 15.467], [1.831, 7.387, 13.563], [2.772, 6.84, 16.568], [0.657, 5.709, 22.457], [2.414, 9.67, 22.08], [9.401, 9.932, 17.486], [9.405, 2.955, 20.686], [4.094, 9.821, 18.731], [6.189, 7.303, 16.776], [4.0, 7.16, 18.827], [2.93, 7.434, 11.826], [3.45, 0.372, 15.235], [5.252, 0.014, 9.68], [5.056, 0.567, 11.671], [0.736, 6.654, 18.898], [9.288, 10.346, 15.518]]}, "structure_after_r2SCAN": {"cell_angstrom": [10.5, 10.5, 28.0], "elements": "Si O Si O O O O O O Si O O Si O O O Si O O O Si O O O Si O O O O O Si O Si Si Si Si Si Si O O O O O Si Si O O O Si O O Si O Si Si O O Si O Si O O O O Si O O O O O Si O O O O Hf O O O O Hf O O Hf O Hf Hf O O O O O Hf O Hf O Hf O Hf Hf Hf O Hf O Hf O Hf O Hf O O Hf O O Hf O Hf O O O O O O Hf Hf Hf Hf O O O O Hf O O O O O O O O O Hf O O O O O Li Sn Li O O Sn", "tags": "110101100111101110000000111110101111000111001001001010011001101110010001122221121222121211112112111212122211222112112211121112211222222211112212111111111", "positions_angstrom": [[9.834, 5.665, 15.119], [10.25, 1.632, 11.601], [9.562, 9.841, 6.775], [4.945, 8.206, 15.028], [8.583, 8.67, 6.167], [8.456, 0.992, 16.036], [0.771, 9.121, 14.562], [3.155, 3.699, 8.33], [9.185, 4.072, 6.07], [3.108, 3.269, 13.444], [1.704, 7.727, 10.107], [0.213, 8.489, 12.167], [7.715, 8.272, 9.96], [2.905, 9.26, 8.063], [3.642, 9.562, 10.568], [5.368, 3.167, 9.916], [2.38, 9.182, 9.62], [1.441, 1.63, 7.766], [7.373, 2.01, 6.25], [2.531, 6.176, 7.78], [7.741, 3.559, 6.701], [5.068, 5.57, 8.06], [2.299, 7.861, 5.84], [6.284, 1.317, 8.521], [0.765, 7.841, 13.567], [1.351, 2.979, 10.07], [9.342, 8.23, 10.003], [2.533, 1.113, 11.396], [8.015, 0.541, 12.445], [8.574, 0.166, 7.792], [6.718, 10.218, 11.988], [7.752, 3.458, 8.357], [3.716, 0.142, 11.948], [6.842, 2.643, 9.46], [4.848, 4.302, 10.979], [8.708, 1.96, 12.064], [7.122, 0.737, 7.265], [2.515, 6.272, 6.162], [0.587, 4.054, 7.786], [0.953, 9.942, 9.946], [8.662, 2.819, 13.399], [3.8, 5.382, 10.212], [2.121, 0.061, 5.862], [1.067, 1.28, 6.197], [6.341, 6.38, 12.027], [4.037, 5.784, 5.686], [10.129, 0.573, 5.862], [3.487, 9.884, 13.328], [3.575, 5.255, 8.614], [0.416, 9.106, 7.287], [3.973, 3.898, 12.229], [7.108, 8.424, 6.866], [7.481, 6.508, 13.127], [5.492, 5.781, 6.5], [1.964, 9.177, 6.737], [7.069, 9.701, 10.432], [4.853, 6.795, 12.526], [1.657, 3.068, 8.502], [7.347, 8.009, 8.426], [1.278, 2.159, 11.478], [6.902, 7.161, 10.718], [6.373, 9.893, 6.707], [2.872, 4.242, 14.714], [1.616, 3.044, 12.778], [0.298, 8.56, 10.596], [0.985, 2.749, 5.488], [1.237, 5.369, 5.614], [7.826, 2.386, 10.706], [6.233, 7.219, 6.234], [6.572, 4.59, 6.173], [0.334, 4.105, 6.185], [6.512, 9.082, 13.033], [3.014, 1.826, 16.333], [3.142, 8.291, 20.467], [1.379, 3.358, 22.282], [4.891, 7.178, 20.753], [6.636, 5.771, 20.268], [4.741, 4.652, 17.532], [3.212, 9.726, 16.63], [8.395, 0.551, 22.218], [8.523, 8.127, 17.263], [4.887, 3.362, 22.28], [1.385, 0.549, 22.224], [4.884, 1.927, 20.755], [10.209, 6.66, 13.911], [1.391, 7.175, 20.76], [10.446, 5.513, 18.257], [8.382, 3.36, 22.278], [8.234, 1.62, 18.65], [8.328, 5.082, 15.319], [5.583, 0.33, 16.069], [3.857, 1.871, 13.721], [10.133, 4.51, 21.855], [1.414, 1.616, 18.541], [6.464, 0.798, 17.903], [3.129, 0.514, 20.27], [10.018, 1.208, 17.977], [1.74, 4.48, 17.644], [8.803, 2.965, 15.466], [3.133, 4.51, 21.855], [3.304, 0.726, 18.141], [6.634, 3.042, 20.46], [4.988, 8.539, 17.171], [4.883, 5.801, 22.221], [1.381, 1.924, 20.753], [4.897, 8.61, 22.282], [6.842, 7.734, 14.498], [10.648, 4.259, 15.013], [6.636, 4.511, 21.849], [8.39, 8.61, 22.28], [6.641, 8.294, 20.458], [3.819, 6.555, 14.554], [9.99, 3.284, 17.288], [10.134, 5.77, 20.274], [3.282, 5.822, 18.133], [6.258, 4.874, 11.436], [10.144, 9.763, 21.851], [10.144, 8.292, 20.466], [5.493, 5.504, 14.806], [10.095, 6.514, 16.492], [7.055, 9.332, 17.708], [1.395, 8.607, 22.287], [10.848, 1.488, 15.702], [6.327, 4.968, 16.479], [1.515, 3.186, 16.183], [8.386, 1.926, 20.749], [6.644, 9.76, 21.85], [8.722, 6.747, 18.617], [4.865, 1.913, 18.56], [6.638, 0.518, 20.268], [8.382, 5.803, 22.227], [8.39, 7.177, 20.754], [4.887, 0.551, 22.223], [3.132, 3.038, 20.47], [10.139, 0.517, 20.263], [3.127, 5.766, 20.272], [7.06, 3.129, 16.427], [8.502, 8.665, 15.189], [2.217, 7.162, 13.356], [3.288, 6.858, 16.408], [1.385, 5.799, 22.232], [3.142, 9.76, 21.855], [9.96, 9.714, 17.337], [10.133, 3.045, 20.461], [4.837, 9.954, 18.54], [6.832, 7.066, 16.541], [4.701, 7.22, 18.612], [3.158, 6.944, 11.638], [3.869, 0.387, 15.091], [5.352, -0.051, 9.702], [5.313, 0.553, 11.646], [1.362, 6.791, 18.654], [9.848, 10.207, 15.354]]}, "run_times": ["melt and quench of 2 cells with the learned potential PET-MAD, 64 runs (153 atoms): 2,410 to 6,810 s each on 4 vCPUs (AMD EPYC, Intel Xeon).", "r²SCAN relaxation, 128 runs (153 atoms): 100 to 807 s each on 16 vCPUs (AMD EPYC, Intel Xeon).", "HSE06 single point, 4 runs (153 atoms): 536 to 932 s each on 16 vCPUs (AMD EPYC, Intel Xeon)."]}